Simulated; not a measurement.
{"formula": "C11H9CeN2O7", "space_group": "P-1", "property": "magnetic ground state among collinear orders", "method": {"name": "r²SCAN+rVV10", "program": "dft", "known_error": "On compounds of Ce, Yb and the actinides in our tests, it told rightly whether a magnet has a net moment or is an antiferromagnet in 29 of 41, and gave moments to 30 of 43 that have no magnetic order."}, "notes": ["The moments are spins alone, and a site's is that within a sphere whose radius is about 0.4 of its atom's shortest bond.", "r²SCAN leaves the 4f electron of trivalent Ce at the Fermi level, which can make an insulator a metal. A partly filled 4f shell has several states in r²SCAN, and a calculation can end in one that is up to 0.1 eV per atom above the lowest.", "The moment on Ce is the spin alone, without the orbital moment, which opposes the spin and is usually larger."], "caution": "Some of these results are doubtful; see the notes after them.", "structure": {"cell": {"a": 7.449, "b": 8.798, "c": 9.684, "alpha": 86.08, "beta": 86.81, "gamma": 85.96}, "sites": [["N", "2i", 0.1231, 0.3015, 0.2157], ["N", "2i", 0.1403, 0.7543, 0.8597], ["H", "2i", 0.091, 0.7669, 0.6443], ["H", "2i", 0.204, 0.7157, 0.1512], ["H", "2i", 0.2759, 0.7753, 0.8512], ["H", "2i", 0.2865, 0.7228, 0.4554], ["H", "2i", 0.3327, 0.1106, 0.7284], ["H", "2i", 0.3918, 0.4007, 0.0143], ["H", "2i", 0.3698, 0.8858, 0.4456], ["H", "2i", 0.3756, 0.0377, 0.8998], ["H", "2i", 0.4663, 0.8499, 0.1989], ["Ce", "2i", 0.3491, 0.3588, 0.3978], ["C", "2i", 0.017, 0.3469, 0.6425], ["C", "2i", 0.0369, 0.7128, 0.9758], ["C", "2i", 0.0397, 0.7429, 0.7494], ["C", "2i", 0.0638, 0.3497, 0.791], ["C", "2i", 0.073, 0.6966, 0.1151], ["C", "2i", 0.1298, 0.3208, 0.0724], ["C", "2i", 0.2334, 0.3834, 0.838], ["C", "2i", 0.2649, 0.37, 0.9791], ["C", "2i", 0.3834, 0.4434, 0.7465], ["C", "2i", 0.4375, 0.063, 0.797], ["C", "2i", 0.475, 0.0773, 0.2637], ["O", "2i", 0.1215, 0.2717, 0.5612], ["O", "2i", 0.1342, 0.5922, 0.3915], ["O", "2i", 0.3595, 0.4867, 0.619], ["O", "2i", 0.3691, 0.066, 0.3701], ["O", "2i", 0.3821, 0.78, 0.4875], ["O", "2i", 0.4671, 0.5423, 0.2035], ["O", "2i", 0.4872, 0.7923, 0.79]], "relaxed_in": "r²SCAN+rVV10", "starting_structure": "a measured one from the Crystallography Open Database"}, "values": {"magnetic_order": "ferromagnetic", "kind_of_order_is_decided_in_this_method": false, "net_moment_μB_per_formula_unit": 1.0, "magnetisation_T": 0.037, "site_moments_μB": {"Ce": 0.94}, "list_of_orders": [{"order": "spins opposed in all of the Ce–Ce pairs at 4.14 Å, all at 5.90 Å and none at 8.17 Å", "energy_meV_per_magnetic_atom": -0.1}, {"order": "spins opposed in all of the Ce–Ce pairs at 4.14 Å, all at 5.90 Å and all at 8.17 Å", "energy_meV_per_magnetic_atom": -0.1}, {"order": "parallel spins", "energy_meV_per_magnetic_atom": 0}, {"order": "spins opposed in none of the Ce–Ce pairs at 4.14 Å, none at 5.90 Å and all at 8.17 Å", "energy_meV_per_magnetic_atom": 0.0}]}, "ground_state": {"method": "r²SCAN+rVV10", "program": "dft", "energy_above_hull_meV_per_atom": 151}, "notes_on_the_results": {"notes": ["By their coarse meshes of k-points, the list's energies can be several meV off.", "The lowest orders that were compared lie within 1 meV per magnetic atom of each other, so in this method the crystal would order only below about 10 K, if at all, unless other pairs of spins couple more strongly.", "The magnetic order is undecided, since the lowest states are too close to rank with confidence. One of them has opposed spins and no net moment, and the values are for another.", "This is the lowest state found from 17 collinear starts. The list's distances and energies, per Ce, are from rougher runs with fewer k-points, on the structure relaxed from parallel spins. With the full k-points, and relaxed only where that promised a gain, the best other state lies 0.1 meV per Ce higher. The gap depends on the order: in r²SCAN+rVV10 and on the same k-points, another state, with opposed spins and no net moment, has a gap that is 0.06 eV wider. The list leaves out further states, from 0.0 up.", "Beside the open 4f shell of trivalent Ce, the gap in r²SCAN+rVV10 usually opens at the 4f levels, and one of this size was typically a third of HSE06's in our tests."]}}